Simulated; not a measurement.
{"formula": "Pr2Ni2Cd", "space_group": "P4/mbm", "property": "surface energy and work function", "of": {"face": "(1 1 0)", "terminations": ["Pr, with 2 Cd at 0.76 Å beneath it as cut", "Ni, with Pr2Ni2 at 1.21 Å beneath it as cut"]}, "method": {"name": "r²SCAN on a slab", "program": "our DFT code", "known_error": "In our r²SCAN tests, work functions were 0.2 eV too low on average and up to 0.7 (37 faces of 16 crystals), and five elements' mean surface energies within 21% of measurement; compounds' are untested."}, "notes": ["The slab has no spin, so any moment that Ni would take up at the face is left out.", "The surface stress is rough: in our test on one face of a metal, it went from 0.8 to 1.9 N/m with the mesh and the thickness.", "The cut breaks 14.6 Pr–Ni (2.93 to 2.97 Å), 12.2 Pr–Pr (3.82 to 3.92 Å), 9.8 Ni–Cd (3.03 Å) and 9.8 Pr–Cd (3.37 Å) bonds per nm², for the two new faces together.", "The slab's two sides differ, so its energy and stress are their means, and any pair of numbers is in the order of the terminations.", "The slab is bare and stoichiometric. A learned potential (PET-OMat) chose its cut and starting positions, from which r²SCAN relaxed it, with its middle held. A reconstruction may have been missed, and no other thickness was tried.", "The remaining notes are on the crystal's structure and ground state.", "A real form can lie above another if it is made at high pressure or temperature. DFT can also misrank two forms, as r²SCAN puts rutile above anatase, and hcp Co above bcc.", "Pr is calculated as trivalent, with its 4f electrons held in the core, so their moment and levels are left out. Its PAW file is pslibrary's, regenerated with an added f projector that was set by agreement with VASP."], "values": {"mean_surface_energy_J_per_m2": 1.15, "work_function_eV": [3.0, 3.75], "mean_tensile_surface_stress_averaged_over_directions_N_per_m": 0.6, "outer_atoms_move_out_from_slab_middle_A": [{"Pr": -0.1}, {"Ni": -0.23}]}, "structure": {"cell": {"a": 7.536, "c": 3.847}, "sites": [["Pr", "4g", 0.1791, 0.6791, 0], ["Ni", "4h", 0.3863, 0.8863, 0.5], ["Cd", "2b", 0, 0, 0.5]], "relaxed_in": "r²SCAN", "starting_structure": "a measured one from the Crystallography Open Database", "slab": {"atoms": 30, "thickness_A": 16.0, "surface_cell": {"a": 3.85, "b": 10.66, "gamma": 90.0}}}, "ground_state": {"method": "r²SCAN", "program": "our DFT code", "energy_above_hull_meV_per_atom": 22, "magnetic_order_without_4f_moments": "none"}, "notes_on_the_results": {"notes": ["Another cut of this face gives 1.16 J/m².", "The remaining notes are on the crystal's structure and ground state.", "The crystal lies 22 meV per atom above another structure of this formula, one built by analogy with a form of La₂Ni₂Cd, in space group Cmmm."]}, "run_times": {"this_property": ["The learned potential PET-OMat, first guess at the structure, which DFT may not use (10 atoms): 10 s on 4 vCPUs (AMD EPYC).", "The learned potential PET-OMat, screening and relaxations of candidate slabs, 3 runs (at most 112 atoms): from 43 s (1 face) to 2.9 min (11 faces) on 16 vCPUs (AMD EPYC), summing to 4.5 min.", "Our DFT code, r²SCAN relaxation in a fixed cell, 5 runs (cell with vacuum): from 67 s (20 atoms, 50 k-points, 4 steps) to 2.2 min (30 atoms, 40 k-points, 5 steps) on 16 vCPUs, summing to 8.2 min.", "Our DFT code, r²SCAN single point, 9 runs: from 17 s (10 atoms, 1,080 k-points) to 2.3 min (30 atoms, 90 k-points, cell with vacuum) on 16 vCPUs, summing to 12 min.", "Together these used 6.6 vCPU-hours.", "These runs were for 5 cuts of its faces together."]}}